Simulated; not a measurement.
{"material": "amorphous SiO₂/largely crystalline HfO₂ with an oxide layer of 50% Mg and 50% Po, at 10.9×10¹⁴ cations/cm²", "family": "thinner and thicker dipole layers between amorphous silica and largely crystalline hafnia", "design": {"dopant": "Mg", "codopant": "Po", "share": 50, "cations": 12}, "added_cations_1e14_per_cm2": {"Mg": 5.44, "Po": 5.44}, "method": "Learned potentials made this structure. NEP89 quenched the two films, and PET-MAD relaxed them, and then, with every mass set to 25 u, melted the middle of the stack at 5000 K, held it at 3200 K for 4.5 ps, cooled it to 1400 K in 9 ps and then to 100 K, and relaxed it. r²SCAN at 500 eV (PAW, Γ point, dipole correction) then relaxed it for up to 12 steps, towards 0.12 eV/Å. Atoms tagged 0 stayed where the potentials put them, and those tagged 2 moved as one body. The undoped stacks' and crystalline oxides' values were calculated beforehand in the DFT code, with the same PAW files. A threshold shift is the vacuum step of a blank, which is the same stack with a layer of HfO₂, less this stack's. The blank's layer has as many cations as this one. What HSE06 adds to the blank is taken from a blank with eight. No cell was tested for whether bonds still join the silica to the hafnia.", "check_against_measurements": "At this dose the method failed its check. With La, Al and Y, mean shifts from the blank were 0.37 V off, where predicting no shift gives 0.29, though the three came out in the measured order. From the stack with no layer, which wasn't the check's zero, they were 0.20 V off. The measured values were interpolated or scaled from other doses, and the other elements and quantities are unchecked at this one. Measured with Mg alone, in other stacks: −0.2 V (Ritzenthaler et al., ICICDT 2015) and −0.5 V (Sato et al., VLSI Symposium 2008), both at unknown doses. No measured shift was compared for Po.", "limits": "There is no silicon channel, gate metal or fixed charge, and the layer was put at the interface by hand. The potentials have no explicit long-range electrostatics. PET-MAD's energies favour large dipoles more than r²SCAN's do, so it probably exaggerates differences between layers. The slab's free faces can set its gap. The melt's height is fixed by an assumed volume for each oxide, which the added thickness mostly repeats.", "note": "This is one small glass. Its step scatters from glass to glass by 0.6 to 1.2 V, depending on the layer, so only the mean of many is a prediction. A state's shares are as the DFT code divides it among the atoms, and another division would give other shares.", "zero_of_the_shifts": "The blank only adds HfO₂ to HfO₂, which should shift nothing, yet its vacuum step lies 0.41 ± 0.05 V from that of the stack with no layer, for an unknown cause. So the zero of these shifts is unsure by about that much, and those from the blank were mostly more negative than the measured ones.", "threshold_shift_of_all_cells_V": {"mean": -0.661, "standard_error": 0.072, "cells": 127, "mean_from_the_stack_with_no_layer": -0.252}, "r2SCAN": {"vacuum_step_hafnia_less_silica_eV": -1.074, "slab_gap_eV": 2.676, "highest_filled_state_shares": {"O": 0.94, "Si": 0.04, "Hf": 0.0, "Mg": 0.01, "Po": 0.0}, "lowest_empty_state_shares": {"O": 0.47, "Si": 0.02, "Hf": 0.03, "Mg": 0.0, "Po": 0.48}, "threshold_shift_V": -0.476, "largest_force_left_eV_per_angstrom": 0.116, "dopants": {"Mg": {"effective_coordination_number": 4.21, "oxygen_bond_angstrom": 1.992, "share_of_its_oxygens_on_Si": 0.39, "share_of_its_oxygens_on_Hf": 0.61}, "Po": {"effective_coordination_number": 4.3, "oxygen_bond_angstrom": 2.132, "share_of_its_oxygens_on_Si": 0.29, "share_of_its_oxygens_on_Hf": 0.71}}, "Si_O_Si_bridges": 40, "oxygens_on_one_Si": 16, "O_O_bonds": 0}, "structure_from_the_learned_potentials": {"cell_angstrom": [10.5, 10.5, 30.0], "elements": "O Si Si O O O Si O O O O Si O Si Si O Si Si O O O Si Si O O O O O O O O O Si O O O Si Si O O O Si O O O O Si O Si O Si O O O O Si O O Si Si O O Si Si O O Si O Si O O O Hf O O Hf O O Hf O O O Hf Hf Hf O O Hf O O Hf O O Hf O O O Hf O O O O O O Hf Hf O O O O O O O O O O O Hf Hf O O O O O O Hf Hf O O Hf O O Hf Hf Hf O O O O Hf O Hf Hf Hf O O O O O Mg Mg Po O O O Po O Mg O O Po O Mg Mg O O O Po O O Po Mg Po O", "tags": "110111100111101011111011101101111001010000000011000001100111110010010000122122112221122122111222111111122111211212221221112122122211222221111221111111111111111111111111111111", "positions_angstrom": [[10.37, 4.374, 10.077], [1.638, 7.997, 9.414], [0.545, 3.571, 8.868], [3.999, 2.72, 11.047], [0.542, 3.452, 14.163], [9.023, 1.486, 10.204], [5.946, 10.339, 13.744], [4.433, 6.752, 5.281], [5.133, 9.379, 5.776], [7.898, 2.173, 17.191], [4.831, 5.518, 9.511], [9.437, 7.813, 10.715], [4.08, 6.597, 15.962], [8.955, 9.348, 6.917], [8.374, 8.317, 13.557], [5.259, 4.156, 5.336], [1.865, 4.079, 13.379], [8.328, 6.051, 15.684], [3.306, 8.993, 12.544], [6.08, 1.539, 10.3], [8.365, 4.486, 15.207], [8.358, 6.497, 8.171], [3.345, 9.863, 11.184], [4.984, 9.316, 14.672], [5.13, 0.611, 12.545], [4.256, 7.725, 7.718], [8.676, 6.816, 9.729], [5.773, 3.84, 15.564], [6.817, 6.023, 8.094], [7.867, 7.116, 14.519], [1.588, 0.17, 15.034], [2.082, 7.952, 14.686], [5.872, 0.142, 9.502], [9.848, 2.943, 7.893], [9.446, 10.3, 8.131], [4.687, 9.844, 10.289], [4.066, 5.213, 5.715], [2.44, 2.312, 10.92], [5.896, 3.523, 7.747], [5.955, 1.586, 5.821], [10.474, 4.151, 5.604], [6.244, 3.152, 6.201], [1.408, 8.662, 7.954], [2.59, 8.597, 5.713], [10.284, 9.016, 5.992], [8.441, 7.936, 7.491], [5.347, 2.04, 11.658], [1.668, 3.369, 11.879], [6.064, 0.06, 6.435], [7.864, 3.404, 6.014], [1.165, 8.214, 6.421], [2.559, 4.74, 5.267], [1.379, 4.453, 7.77], [7.307, 9.921, 9.571], [1.684, 2.517, 9.491], [1.242, 4.994, 6.218], [0.971, 6.608, 6.25], [2.508, 6.61, 9.355], [9.902, 2.44, 13.57], [8.837, 0.058, 9.625], [9.587, 9.396, 10.536], [7.104, 4.201, 9.936], [9.262, 3.897, 6.679], [3.867, 6.323, 8.508], [2.262, 9.18, 10.218], [5.434, 0.229, 7.935], [4.122, 8.143, 6.12], [0.508, 7.32, 10.448], [6.134, 4.733, 8.808], [9.126, 5.378, 7.321], [7.634, 10.082, 6.278], [3.843, 5.244, 7.314], [3.63, 2.812, 18.884], [5.563, 7.91, 22.916], [5.562, 0.133, 22.723], [2.002, 0.148, 17.026], [9.062, 7.909, 22.915], [7.314, 5.423, 24.678], [0.34, 7.644, 19.258], [5.522, 1.209, 18.806], [9.065, 0.133, 22.723], [0.312, 2.983, 24.728], [9.062, 4.13, 24.304], [9.041, 5.162, 20.563], [7.39, 2.56, 19.331], [3.812, 5.424, 24.678], [9.061, 2.659, 22.915], [3.663, 7.903, 19.459], [3.812, 8.232, 24.73], [7.312, 2.982, 24.733], [5.331, 5.208, 17.089], [0.465, 1.055, 21.073], [7.31, 9.389, 20.656], [9.064, 9.38, 24.306], [0.313, 8.232, 24.729], [0.313, 0.174, 24.68], [9.114, 3.77, 18.9], [1.968, 5.037, 20.556], [3.664, 3.994, 17.258], [2.422, 1.044, 18.854], [7.253, 6.552, 20.975], [9.889, 6.368, 16.098], [1.68, 5.631, 12.973], [0.312, 5.424, 24.678], [2.063, 4.13, 24.304], [7.124, 2.942, 14.368], [3.768, 6.582, 21.039], [7.131, 9.328, 13.201], [7.312, 0.172, 24.68], [5.098, 6.428, 18.832], [0.914, 8.4, 17.228], [9.064, 5.383, 22.72], [3.441, 9.23, 17.516], [2.063, 0.132, 22.723], [5.563, 5.384, 22.722], [5.563, 2.659, 22.917], [7.006, 1.452, 21.069], [5.563, 4.13, 24.305], [7.312, 6.795, 23.204], [2.045, 6.434, 18.884], [0.206, 4.104, 21.003], [0.378, 6.656, 21.039], [2.063, 2.658, 22.915], [9.589, 9.149, 14.262], [3.813, 2.983, 24.731], [3.812, 1.543, 23.206], [5.578, 5.234, 20.495], [7.313, 8.231, 24.732], [2.062, 5.383, 22.721], [2.063, 9.379, 24.305], [3.846, 4.079, 20.497], [1.781, 3.522, 19.167], [0.312, 6.794, 23.204], [5.564, 9.38, 24.306], [0.311, 1.544, 23.205], [2.062, 7.91, 22.913], [3.812, 0.174, 24.681], [3.925, 9.31, 20.895], [1.78, 8.945, 19.766], [2.258, 0.159, 20.673], [9.244, 6.45, 19.009], [7.312, 1.544, 23.206], [3.812, 6.795, 23.204], [5.572, 0.03, 20.634], [8.946, 7.556, 12.225], [3.613, 1.281, 16.588], [3.883, 1.387, 21.037], [0.162, 1.204, 17.24], [5.782, 3.928, 18.728], [1.098, 5.462, 11.121], [0.108, 2.51, 19.763], [7.514, 8.113, 19.058], [0.008, 1.131, 12.837], [6.452, 1.012, 14.727], [8.948, 1.301, 19.408], [4.009, 7.551, 14.075], [7.17, 6.134, 16.813], [9.013, 0.233, 17.799], [9.067, 1.988, 14.922], [6.1, 3.008, 12.674], [0.852, 9.868, 13.405], [5.421, 9.062, 18.956], [3.981, 2.941, 15.608], [9.034, 10.487, 20.78], [9.45, 9.141, 19.217], [3.174, 3.689, 14.127], [8.724, 3.132, 12.727], [9.625, 3.081, 16.733], [7.457, 9.603, 17.472], [7.318, 4.055, 20.737], [5.333, 10.282, 17.188], [8.563, 3.281, 10.7], [1.463, 6.709, 16.29], [2.508, 0.763, 11.46]]}, "structure_after_r2SCAN": {"cell_angstrom": [10.5, 10.5, 30.0], "elements": "O Si Si O O O Si O O O O Si O Si Si O Si Si O O O Si Si O O O O O O O O O Si O O O Si Si O O O Si O O O O Si O Si O Si O O O O Si O O Si Si O O Si Si O O Si O Si O O O Hf O O Hf O O Hf O O O Hf Hf Hf O O Hf O O Hf O O Hf O O O Hf O O O O O O Hf Hf O O O O O O O O O O O Hf Hf O O O O O O Hf Hf O O Hf O O Hf Hf Hf O O O O Hf O Hf Hf Hf O O O O O Mg Mg Po O O O Po O Mg O O Po O Mg Mg O O O Po O O Po Mg Po O", "tags": "110111100111101011111011101101111001010000000011000001100111110010010000122122112221122122111222111111122111211212221221112122122211222221111221111111111111111111111111111111", "positions_angstrom": [[10.373, 4.401, 10.056], [1.657, 8.054, 9.417], [0.545, 3.571, 8.868], [4.07, 2.826, 11.006], [0.598, 3.71, 14.073], [9.035, 1.544, 10.179], [5.996, 10.514, 13.718], [4.433, 6.752, 5.281], [5.133, 9.379, 5.776], [7.899, 2.664, 17.014], [4.829, 5.522, 9.512], [9.432, 7.877, 10.693], [4.164, 6.918, 15.916], [8.955, 9.348, 6.917], [8.414, 8.528, 13.493], [5.259, 4.156, 5.336], [1.893, 4.391, 13.288], [8.417, 6.312, 15.652], [3.329, 9.154, 12.531], [6.119, 1.605, 10.277], [8.436, 4.77, 15.103], [8.358, 6.497, 8.171], [3.363, 9.971, 11.152], [5.049, 9.473, 14.619], [5.162, 0.763, 12.53], [4.256, 7.725, 7.718], [8.674, 6.852, 9.729], [5.834, 4.137, 15.499], [6.817, 6.023, 8.094], [7.929, 7.406, 14.541], [1.526, 0.395, 14.954], [2.152, 8.166, 14.647], [5.898, 0.202, 9.494], [9.848, 2.943, 7.893], [9.446, 10.3, 8.131], [4.71, 9.921, 10.283], [4.066, 5.213, 5.715], [2.507, 2.437, 10.906], [5.896, 3.523, 7.747], [5.955, 1.586, 5.821], [10.474, 4.151, 5.604], [6.244, 3.152, 6.201], [1.408, 8.662, 7.954], [2.59, 8.597, 5.713], [10.284, 9.016, 5.992], [8.441, 7.936, 7.491], [5.419, 2.165, 11.634], [1.797, 3.559, 11.837], [6.064, 0.06, 6.435], [7.864, 3.404, 6.014], [1.165, 8.214, 6.421], [2.559, 4.74, 5.267], [1.379, 4.453, 7.77], [7.321, 9.966, 9.578], [1.707, 2.562, 9.498], [1.242, 4.994, 6.218], [0.971, 6.608, 6.25], [2.519, 6.645, 9.381], [9.959, 2.68, 13.506], [8.849, 0.109, 9.617], [9.598, 9.465, 10.545], [7.087, 4.217, 9.951], [9.262, 3.897, 6.679], [3.867, 6.323, 8.508], [2.274, 9.245, 10.219], [5.434, 0.229, 7.935], [4.122, 8.143, 6.12], [0.496, 7.396, 10.401], [6.134, 4.733, 8.808], [9.126, 5.378, 7.321], [7.634, 10.082, 6.278], [3.843, 5.244, 7.314], [3.71, 3.321, 18.925], [5.597, 8.548, 22.76], [5.596, 0.771, 22.567], [2.084, 0.535, 16.905], [9.097, 8.547, 22.759], [7.349, 6.061, 24.522], [0.36, 8.246, 19.112], [5.571, 1.705, 18.615], [9.099, 0.77, 22.567], [0.346, 3.62, 24.572], [9.097, 4.768, 24.148], [9.087, 5.746, 20.419], [7.435, 3.118, 19.176], [3.846, 6.062, 24.522], [9.095, 3.297, 22.759], [3.716, 8.484, 19.302], [3.846, 8.87, 24.574], [7.346, 3.62, 24.577], [5.377, 5.58, 17.001], [0.503, 1.644, 20.898], [7.361, 9.976, 20.522], [9.098, 10.017, 24.15], [0.347, 8.869, 24.573], [0.348, 0.812, 24.524], [9.179, 4.314, 18.703], [2.006, 5.623, 20.449], [3.72, 4.349, 17.171], [2.57, 1.555, 18.658], [7.277, 7.173, 20.812], [10.001, 6.542, 16.064], [1.644, 5.896, 12.787], [0.346, 6.062, 24.522], [2.098, 4.767, 24.148], [7.196, 3.158, 14.385], [3.802, 7.187, 20.889], [7.179, 9.537, 13.122], [7.347, 0.81, 24.524], [5.144, 6.928, 18.69], [0.884, 8.768, 17.064], [9.099, 6.021, 22.564], [3.488, 9.6, 17.385], [2.098, 0.77, 22.567], [5.598, 6.022, 22.566], [5.598, 3.296, 22.761], [7.022, 2.061, 20.894], [5.598, 4.768, 24.149], [7.346, 7.432, 23.048], [2.078, 6.97, 18.708], [0.227, 4.696, 20.868], [0.444, 7.26, 20.88], [2.098, 3.296, 22.759], [9.635, 9.391, 14.123], [3.847, 3.62, 24.575], [3.847, 2.181, 23.05], [5.607, 5.807, 20.388], [7.348, 8.869, 24.576], [2.096, 6.021, 22.565], [2.097, 10.017, 24.149], [3.874, 4.686, 20.466], [1.853, 4.051, 19.116], [0.346, 7.432, 23.048], [5.598, 10.018, 24.15], [0.346, 2.181, 23.049], [2.096, 8.548, 22.757], [3.847, 0.811, 24.525], [3.936, 9.918, 20.743], [1.812, 9.552, 19.549], [2.289, 0.741, 20.512], [9.266, 7.038, 18.873], [7.346, 2.182, 23.05], [3.846, 7.432, 23.048], [5.625, 0.585, 20.486], [8.925, 7.66, 12.204], [3.657, 1.544, 16.247], [3.913, 2.008, 20.846], [0.235, 1.633, 17.144], [5.755, 4.394, 18.704], [1.159, 5.558, 10.953], [0.132, 3.104, 19.637], [7.539, 8.629, 18.982], [0.08, 1.39, 12.755], [6.501, 1.184, 14.723], [8.984, 1.856, 19.233], [4.03, 7.739, 14.009], [7.266, 6.383, 16.787], [9.036, 0.699, 17.666], [9.158, 2.248, 14.879], [6.146, 3.125, 12.682], [0.868, 10.12, 13.311], [5.48, 9.564, 18.874], [4.013, 3.313, 15.527], [9.085, 11.071, 20.637], [9.484, 9.708, 19.103], [3.205, 4.189, 14.111], [8.758, 3.343, 12.68], [9.703, 3.461, 16.616], [7.483, 10.076, 17.315], [7.388, 4.655, 20.568], [5.395, 10.728, 17.037], [8.596, 3.352, 10.674], [1.542, 7.033, 16.328], [2.549, 0.882, 11.434]]}, "run_times": ["melt and quench of 2 cells with the learned potential PET-MAD, 64 runs (174 atoms): 2,159 to 5,844 s each on 4 vCPUs (AMD EPYC, Intel Xeon).", "r²SCAN relaxation, 128 runs (174 atoms): 508 to 2,954 s each on 16 vCPUs (AMD EPYC, Intel Xeon).", "HSE06 single point, 4 runs (174 atoms): 959 to 1,443 s each on 16 vCPUs (AMD EPYC)."]}